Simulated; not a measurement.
{"formula": "K3Pu3VS8", "space_group": "R-3m", "property": "relaxed structure and formation energy", "method": {"name": "r²SCAN+rVV10", "program": "dft", "known_error": "On compounds of Pa to Cm in our tests, with or without rVV10, it missed over 50 measured formation enthalpies by 0.07 to 0.08 eV per atom and 147 volumes by 2.2% on average."}, "notes": ["A learned potential took the relaxation's first steps, and DFT finished it. No distortion of lower symmetry was looked for, except any that an order of spins or orbitals brings, so the crystal may be unstable against one.", "The values with spin–orbit coupling rest on a further run, with no atom moved and the spins started along c. All the others leave it out. With Pa to Cm we haven't tested the coupling's effect on the formation energy against measurement, and it can differ much between functionals and between programs.", "The hull is built from a list of measured and predicted phases of these elements, in the same method. Most of those were relaxed by a learned potential and then loosely by DFT, which in a few left the potential's cell as it was.", "In our tests the cohesive energies of 22 transition metals missed by 0.4 eV per atom on average, and a compound carries its elements' errors in proportion.", "In our tests the cohesive energies of Th to Cm missed by up to 1 eV per atom.", "The density takes Pu's mass number as 244.", "A label such as S1 counts that element's sites, in the structure's order.", "Our list of phases has no other structure of this formula, so none was compared.", "A partly filled 5f shell has several states in r²SCAN, and a calculation can end in one that is up to 0.1 eV per atom above the lowest, with another gap and another ranking of the magnetic orders.", "The moments on plutonium are the spins alone, without the orbital moment, which opposes the spin and is usually as large or larger. The real moments on plutonium, and their order, may be quite different, or they may vanish. With five 5f electrons plutonium's real moment is about 1 μB at most, and with six it is zero, so a larger spin here doesn't mean a larger real moment.", "Plutonium has no stable isotope, so this crystal is radioactive.", "Without a U, r²SCAN+rVV10 can turn an insulating sulfide or selenide with moments into a metal, as r²SCAN did GaV₄S₈ in our tests, though most such metals had no gap in HSE06 either.", "r²SCAN+rVV10 can give a metal moments that are too large, or that the real one lacks, and can choose the wrong order."], "caution": "Some of these results are doubtful; see the notes after them.", "structure": {"cell": {"a": 7.931, "c": 22.024}, "sites": [["K", "9d", 0.5, 0, 0.5], ["Pu", "9e", 0.5, 0, 0], ["V", "3a", 0, 0, 0], ["S", "6c", 0, 0, 0.2638], ["S", "18h", 0.154, 0.846, 0.0625]], "relaxed_in": "r²SCAN+rVV10", "before_relaxation": {"source": "a calculated one from the Alexandria database", "space_group": "R-3m", "cell": {"a": 7.868, "c": 22.448}, "sites": [["K", "9d", 0.5, 0, 0.5], ["Pu", "9e", 0.5, 0, 0], ["V", "3a", 0, 0, 0], ["S", "6c", 0, 0, 0.2657], ["S", "18h", 0.1549, 0.8451, 0.0617]]}}, "values": {"formation_energy_eV_per_atom": -1.761, "energy_above_hull_meV_per_atom": 43, "cohesive_energy_eV_per_atom": 4.66, "band_gap_eV": 0.0, "states_at_fermi_level_per_eV_per_atom": 0.49, "unenhanced_sommerfeld_coefficient_mJ_per_K2_per_mol_of_atoms": 1.16, "density_g_per_cm3": 4.8, "volume_Å3_per_atom": 26.66, "magnetic_order": "ferromagnetic", "kind_of_order_is_decided_in_this_method": false, "net_moment_μB_per_formula_unit": 16.0, "formation_energy_with_spin_orbit_eV_per_atom": -1.759, "band_gap_with_spin_orbit_eV": 0.0, "states_at_fermi_level_with_spin_orbit_per_eV_per_atom": 0.67, "dimensions_of_bonding": 3, "is_polar": false, "nearest_neighbours_Å": {"V–S": 2.52, "Pu–S": 2.75, "K–S": 3.13}, "neighbours": {"K": "6 S (2 at 3.13 and 4 at 3.18 Å)", "Pu": "6 S at 2.75 Å [PuS₆ octahedron, angles 78 to 102°]", "V": "6 S at 2.52 Å [VS₆ octahedron, angles 87 to 93°]", "S1": "3 Pu at 2.75 Å and 3 K at 3.13 Å", "S2": "1 V at 2.52 Å, 2 Pu at 2.75 Å and 2 K at 3.18 Å"}, "shortest_distances_of_other_pairs_Å": {"K–K": 3.97, "Pu–Pu": 3.97, "Pu–V": 3.97}, "lowest_mixture_of_other_formulas": [{"formula": "KPuS2", "space_group": "R-3m", "share_of_atoms": 0.343, "formation_energy_eV_per_atom": -1.972, "structure_is_by_analogy": true}, {"formula": "K3VS4", "space_group": "Pnma", "share_of_atoms": 0.305, "formation_energy_eV_per_atom": -1.392, "structure_is_from": "the Materials Project"}, {"formula": "Pu2S3", "space_group": "Pnma", "share_of_atoms": 0.286, "formation_energy_eV_per_atom": -2.157, "structure_is_by_analogy": true}, {"formula": "V3S4", "space_group": "C2/m", "share_of_atoms": 0.067, "formation_energy_eV_per_atom": -1.323, "structure_is_from": "the Materials Project"}], "energy_above_that_mixture_meV_per_atom": 43}, "notes_on_the_results": {"notes": ["The states at the Fermi level are averaged over about 0.1 eV. Its bands overlap so little that this average may be what gives it most of them, so they and the Sommerfeld coefficient are only rough.", "Through its 6 S, Pu shares edges with 4 Pu and 2 V. Through its 6 S, V shares edges with 6 Pu. That count leaves out K.", "The formation energy is relative to bcc K, distorted δ-Pu (not its usual form, antiferromagnetic in r²SCAN+rVV10, unlike the real metal), bcc V and orthorhombic S₈.", "The magnetic order is undecided, since the lowest states are too close to rank with confidence.", "The V ions lie on a symmetry axis and, by a rough count from the net moment, may have their d level partly filled, and no run started from a Jahn–Teller distortion that alternates from ion to ion. So r²SCAN+rVV10 could have missed a gap that needs such a distortion, or an order of the orbitals or charges.", "Any gap is under 0.05 eV, as the valence and conduction bands touch or nearly do. r²SCAN puts the filled 5f levels of plutonium too high and the empty ones too low, which can close a gap, and then makes its magnetic order unreliable.", "Spin–orbit coupling's change in the states at the Fermi level is so large that it may come from a sharp peak in the density of states, and is then unreliable."]}, "run_times": {"relaxation_and_ground_state": ["The learned potential PET-OMat, first guess at the structure, which DFT may not use (15 atoms): 5 s on 4 vCPUs (AMD EPYC).", "r²SCAN+rVV10 single point (15 atoms, 25 k-points, spin-polarised): 80 s on 4 vCPUs (Intel Xeon).", "r²SCAN+rVV10 single point, 15 runs (spin-polarised): from 26 s (15 atoms, 108 k-points, light settings) to 9.8 min (60 atoms, 64 k-points, light settings) on 16 vCPUs, summing to 33 min.", "r²SCAN+rVV10 relaxation, 2 runs (15 atoms, spin-polarised): 71 s (100 k-points, 2 steps) and 73 s (4×4×4 k-mesh, 6 steps) on 16 vCPUs.", "r²SCAN+rVV10 single point with band energies, 2 runs (15 atoms, 400 k-points, spin-polarised): 1.7 min (bands at 90 k-points) and 1.8 min (bands at 7 k-points) on 16 vCPUs (Intel Xeon).", "r²SCAN+rVV10 single point with density of states (15 atoms, 4×4×4 k-mesh, 8×8×8 k-mesh for the density of states, spin-polarised): 27 s on 16 vCPUs (AMD EPYC).", "r²SCAN+rVV10+SOC single point with density of states (15 atoms, 4×4×4 k-mesh, 8×8×8 k-mesh for the density of states): 6.1 min on 16 vCPUs (Intel Xeon).", "Together these used 12 vCPU-hours."]}}